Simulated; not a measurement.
{"material": "amorphous ScSmO₃ on GaN", "family": "amorphous insulators on GaN and silicon carbide", "design": {"channel": "GaN", "host": "Sc", "guest": "Sm", "share": 0.5, "nitrogen": 0}, "what": "one periodic stack of amorphous ScSmO₃ and GaN(0001), with two interfaces", "formula": "Ga120Sc21Sm21H18N120O72", "method": "Quenched from the melt with the learned potential PET-MAD, and partly relaxed in r²SCAN (our DFT code) with the channel's inner planes held. The barriers use this stack's line-up, HSE06 edges for the channel, and dielectric-dependent PBE0 edges for the vibrating glass. The channel is two mirrored halves, whose backs are capped with hydrogen and face each other across a gap.", "check_against_measurements": {"summary": "Barriers for holes were compared with 18 photoemission values from three groups, mostly of simple oxides on GaN. A change of insulator within one group's values was 0.63 eV off, against 1.03 eV for predicting no change, but among the metal oxides alone it was hardly better than predicting no change. Barriers for electrons failed the same check (1.6 eV off, no better than no change), and oxynitrides, the interface's own dipole and the other properties are unchecked.", "properties": {"barrier for holes": {"bar": "missed, with an error in a change of 0.63 eV, where 0.5 was allowed and predicting no change gives 1.03", "least_change_taken_as_resolved": "0.65 eV"}}, "failed": {"barrier for electrons": "an error in a change of 1.63 eV, against a bar of 0.50 and 1.60 for predicting no change"}}, "known_limit": "Against 12 measured cases on GaN and SiC, ten of this method's conduction edges were within about 0.8 eV, as often high as low. MgO's was about 3 eV too low, and that of an oxide of Al and Ti 1.5 eV too high. So a change in the barrier for electrons between insulators was no better than predicting none. Where our DFT code holds a lanthanide's 4f shell in the core, it uses pslibrary's PAW files with an added f projector. That projector was set by agreement with VASP, so a repeat in VASP isn't wholly independent.", "caveats": ["The learned potential treated Sm as Y. DFT has Sm with its 4f shell in the core, so the edges leave out any 4f levels.", "By our own rule, a cell is partly crystallised if its cations' strongest Bragg peak is over half a perfect crystal's. Glassy ones have 0.15 to 0.4 of it, and some lie between.", "The hybrid's gaps of these glasses can miss those of real films by about 2 eV either way. Silica's is 9.9 eV against a measured 8.9 (Afanas'ev and Stesmans, 2000), and MgO's barriers on GaN are 2.3 eV for holes and 0.1 for electrons, against a measured 1.2 and 2.8 (Supardan and colleagues, 2019)."], "quench_ps": 13.8, "partly_crystallised": false, "strongest_bragg_peak_of_the_cations": 0.221, "barriers_ev": {"electrons": 2.357, "holes": 0.073}, "r2scan_gap_at_one_k_point_ev": 2.105, "largest_force_left_ev_angstrom": 0.11, "structure_from_learned_potential": {"lattice_angstrom": [[9.567, 5.524, 0.0], [-9.567, 5.524, 0.0], [0.0, 0.0, 47.735]], "sites_fractional": [["Ga", 0.002, 0.5071, 0.5892], ["Ga", 0.1802, 0.8423, 0.5893], ["Ga", 0.0002, 0.9932, 0.5889], ["Ga", 0.164, 0.3349, 0.5882], ["Ga", 0.3337, 0.6672, 0.5791], ["Ga", 0.3391, 0.1729, 0.5882], ["Ga", 0.4989, 0.5041, 0.59], ["Ga", 0.6701, 0.8343, 0.5803], ["Ga", 0.5091, 0.0061, 0.5893], ["Ga", 0.6694, 0.3339, 0.5877], ["Ga", 0.8261, 0.6584, 0.5881], ["Ga", 0.8361, 0.1731, 0.5888], ["N", 0.1694, 0.6716, 0.574], ["N", 0.3428, 0.0066, 0.5745], ["N", 0.1652, 0.1658, 0.5753], ["N", 0.3333, 0.4998, 0.5737], ["N", 0.5024, 0.8352, 0.5738], ["N", 0.5044, 0.3415, 0.5749], ["N", 0.6643, 0.6659, 0.5735], ["N", 0.8368, 0.0032, 0.5751], ["N", 0.67, 0.1683, 0.5737], ["N", 0.8346, 0.4996, 0.5736], ["N", 0.0018, 0.8275, 0.5755], ["N", 0.0015, 0.3392, 0.5745], ["Ga", 0.1637, 0.667, 0.5326], ["Ga", 0.3345, 0.0011, 0.5338], ["Ga", 0.1668, 0.1663, 0.5341], ["Ga", 0.3334, 0.4973, 0.5325], ["Ga", 0.5007, 0.8359, 0.5316], ["Ga", 0.5009, 0.3341, 0.534], ["Ga", 0.6664, 0.6641, 0.5325], ["Ga", 0.8366, 0.0033, 0.533], ["Ga", 0.6673, 0.1675, 0.5334], ["Ga", 0.8333, 0.4994, 0.5334], ["Ga", 0.0002, 0.8322, 0.5343], ["Ga", 0.0002, 0.3346, 0.5338], ["N", 0.0, 0.5, 0.52], ["N", 0.1667, 0.8333, 0.52], ["N", 0.0, 0.0, 0.52], ["N", 0.1667, 0.3333, 0.52], ["N", 0.3333, 0.6667, 0.52], ["N", 0.3333, 0.1667, 0.52], ["N", 0.5, 0.5, 0.52], ["N", 0.6667, 0.8333, 0.52], ["N", 0.5, 0.0, 0.52], ["N", 0.6667, 0.3333, 0.52], ["N", 0.8333, 0.6667, 0.52], ["N", 0.8333, 0.1667, 0.52], ["Ga", 0.0, 0.5, 0.479], ["Ga", 0.1667, 0.8333, 0.479], ["Ga", 0.0, 0.0, 0.479], ["Ga", 0.1667, 0.3333, 0.479], ["Ga", 0.3333, 0.6667, 0.479], ["Ga", 0.3333, 0.1667, 0.479], ["Ga", 0.5, 0.5, 0.479], ["Ga", 0.6667, 0.8333, 0.479], ["Ga", 0.5, 0.0, 0.479], ["Ga", 0.6667, 0.3333, 0.479], ["Ga", 0.8333, 0.6667, 0.479], ["Ga", 0.8333, 0.1667, 0.479], ["N", 0.1667, 0.6667, 0.4655], ["N", 0.3333, 1.0, 0.4655], ["N", 0.1667, 0.1667, 0.4655], ["N", 0.3333, 0.5, 0.4655], ["N", 0.5, 0.8333, 0.4655], ["N", 0.5, 0.3333, 0.4655], ["N", 0.6667, 0.6667, 0.4655], ["N", 0.8333, 1.0, 0.4655], ["N", 0.6667, 0.1667, 0.4655], ["N", 0.8333, 0.5, 0.4655], ["N", 0.0, 0.8333, 0.4655], ["N", 1.0, 0.3333, 0.4655], ["Ga", 0.1667, 0.6667, 0.4246], ["Ga", 0.3333, 1.0, 0.4246], ["Ga", 0.1667, 0.1667, 0.4246], ["Ga", 0.3333, 0.5, 0.4246], ["Ga", 0.5, 0.8333, 0.4246], ["Ga", 0.5, 0.3333, 0.4246], ["Ga", 0.6667, 0.6667, 0.4246], ["Ga", 0.8333, 1.0, 0.4246], ["Ga", 0.6667, 0.1667, 0.4246], ["Ga", 0.8333, 0.5, 0.4246], ["Ga", 0.0, 0.8333, 0.4246], ["Ga", 1.0, 0.3333, 0.4246], ["N", 0.0, 0.5, 0.4111], ["N", 0.1667, 0.8333, 0.4111], ["N", 0.0, 0.0, 0.4111], ["N", 0.1667, 0.3333, 0.4111], ["N", 0.3333, 0.6667, 0.4111], ["N", 0.3333, 0.1667, 0.4111], ["N", 0.5, 0.5, 0.4111], ["N", 0.6667, 0.8333, 0.4111], ["N", 0.5, 0.0, 0.4111], ["N", 0.6667, 0.3333, 0.4111], ["N", 0.8333, 0.6667, 0.4111], ["N", 0.8333, 0.1667, 0.4111], ["Ga", 0.0, 0.5, 0.3701], ["Ga", 0.1667, 0.8333, 0.3701], ["Ga", 0.0, 0.0, 0.3701], ["Ga", 0.1667, 0.3333, 0.3701], ["Ga", 0.3333, 0.6667, 0.3701], ["Ga", 0.3333, 0.1667, 0.3701], ["Ga", 0.5, 0.5, 0.3701], ["Ga", 0.6667, 0.8333, 0.3701], ["Ga", 0.5, 0.0, 0.3701], ["Ga", 0.6667, 0.3333, 0.3701], ["Ga", 0.8333, 0.6667, 0.3701], ["Ga", 0.8333, 0.1667, 0.3701], ["N", 0.1667, 0.6667, 0.3567], ["N", 0.3333, 1.0, 0.3567], ["N", 0.1667, 0.1667, 0.3567], ["N", 0.3333, 0.5, 0.3567], ["N", 0.5, 0.8333, 0.3567], ["N", 0.5, 0.3333, 0.3567], ["N", 0.6667, 0.6667, 0.3567], ["N", 0.8333, 1.0, 0.3567], ["N", 0.6667, 0.1667, 0.3567], ["N", 0.8333, 0.5, 0.3567], ["N", 0.0, 0.8333, 0.3567], ["N", 1.0, 0.3333, 0.3567], ["H", 0.3333, 1.0, 0.3354], ["H", 0.1667, 0.1667, 0.3354], ["H", 0.3333, 0.5, 0.3354], ["H", 0.5, 0.8333, 0.3354], ["H", 0.6667, 0.6667, 0.3354], ["H", 0.6667, 0.1667, 0.3354], ["H", 0.8333, 0.5, 0.3354], ["H", 0.0, 0.8333, 0.3354], ["H", 1.0, 0.3333, 0.3354], ["Ga", 0.0054, 0.4979, 0.002], ["Ga", 0.1709, 0.8317, 0.9995], ["Ga", 0.0048, 0.0003, 0.9983], ["Ga", 0.1683, 0.3325, 0.0071], ["Ga", 0.3351, 0.6661, 0.9994], ["Ga", 0.3459, 0.1714, 0.9967], ["Ga", 0.5027, 0.4976, 0.0012], ["Ga", 0.6659, 0.8309, 0.9987], ["Ga", 0.5026, 0.998, 0.9978], ["Ga", 0.6697, 0.328, 0.9953], ["Ga", 0.836, 0.6659, 0.0071], ["Ga", 0.8379, 0.1671, 0.0013], ["N", 0.1702, 0.667, 0.0142], ["N", 0.3354, 0.0013, 0.0123], ["N", 0.1737, 0.1664, 0.0122], ["N", 0.336, 0.4999, 0.0141], ["N", 0.5015, 0.8311, 0.0131], ["N", 0.5083, 0.3332, 0.0127], ["N", 0.6689, 0.6669, 0.014], ["N", 0.8359, 0.9962, 0.0128], ["N", 0.6698, 0.1668, 0.0128], ["N", 0.8338, 0.4962, 0.0125], ["N", 0.0038, 0.834, 0.0134], ["N", 0.0029, 0.332, 0.0161], ["Ga", 0.1679, 0.6675, 0.0545], ["Ga", 0.3345, 0.0007, 0.0534], ["Ga", 0.1682, 0.1648, 0.0544], ["Ga", 0.3348, 0.5019, 0.0553], ["Ga", 0.5003, 0.834, 0.0538], ["Ga", 0.5013, 0.3321, 0.0536], ["Ga", 0.6657, 0.6675, 0.0552], ["Ga", 0.8334, 0.9991, 0.0538], ["Ga", 0.6661, 0.1666, 0.0536], ["Ga", 0.8321, 0.4967, 0.0546], ["Ga", 0.0025, 0.8352, 0.0549], ["Ga", 0.9991, 0.3328, 0.0562], ["N", 0.0, 0.5, 0.0678], ["N", 0.1667, 0.8333, 0.0678], ["N", 0.0, 0.0, 0.0678], ["N", 0.1667, 0.3333, 0.0678], ["N", 0.3333, 0.6667, 0.0678], ["N", 0.3333, 0.1667, 0.0678], ["N", 0.5, 0.5, 0.0678], ["N", 0.6667, 0.8333, 0.0678], ["N", 0.5, 0.0, 0.0678], ["N", 0.6667, 0.3333, 0.0678], ["N", 0.8333, 0.6667, 0.0678], ["N", 0.8333, 0.1667, 0.0678], ["Ga", 0.0, 0.5, 0.1088], ["Ga", 0.1667, 0.8333, 0.1088], ["Ga", 0.0, 0.0, 0.1088], ["Ga", 0.1667, 0.3333, 0.1088], ["Ga", 0.3333, 0.6667, 0.1088], ["Ga", 0.3333, 0.1667, 0.1088], ["Ga", 0.5, 0.5, 0.1088], ["Ga", 0.6667, 0.8333, 0.1088], ["Ga", 0.5, 0.0, 0.1088], ["Ga", 0.6667, 0.3333, 0.1088], ["Ga", 0.8333, 0.6667, 0.1088], ["Ga", 0.8333, 0.1667, 0.1088], ["N", 0.1667, 0.6667, 0.1222], ["N", 0.3333, 1.0, 0.1222], ["N", 0.1667, 0.1667, 0.1222], ["N", 0.3333, 0.5, 0.1222], ["N", 0.5, 0.8333, 0.1222], ["N", 0.5, 0.3333, 0.1222], ["N", 0.6667, 0.6667, 0.1222], ["N", 0.8333, 1.0, 0.1222], ["N", 0.6667, 0.1667, 0.1222], ["N", 0.8333, 0.5, 0.1222], ["N", 0.0, 0.8333, 0.1222], ["N", 1.0, 0.3333, 0.1222], ["Ga", 0.1667, 0.6667, 0.1632], ["Ga", 0.3333, 1.0, 0.1632], ["Ga", 0.1667, 0.1667, 0.1632], ["Ga", 0.3333, 0.5, 0.1632], ["Ga", 0.5, 0.8333, 0.1632], ["Ga", 0.5, 0.3333, 0.1632], ["Ga", 0.6667, 0.6667, 0.1632], ["Ga", 0.8333, 1.0, 0.1632], ["Ga", 0.6667, 0.1667, 0.1632], ["Ga", 0.8333, 0.5, 0.1632], ["Ga", 0.0, 0.8333, 0.1632], ["Ga", 1.0, 0.3333, 0.1632], ["N", 0.0, 0.5, 0.1766], ["N", 0.1667, 0.8333, 0.1766], ["N", 0.0, 0.0, 0.1766], ["N", 0.1667, 0.3333, 0.1766], ["N", 0.3333, 0.6667, 0.1766], ["N", 0.3333, 0.1667, 0.1766], ["N", 0.5, 0.5, 0.1766], ["N", 0.6667, 0.8333, 0.1766], ["N", 0.5, 0.0, 0.1766], ["N", 0.6667, 0.3333, 0.1766], ["N", 0.8333, 0.6667, 0.1766], ["N", 0.8333, 0.1667, 0.1766], ["Ga", 0.0, 0.5, 0.2176], ["Ga", 0.1667, 0.8333, 0.2176], ["Ga", 0.0, 0.0, 0.2176], ["Ga", 0.1667, 0.3333, 0.2176], ["Ga", 0.3333, 0.6667, 0.2176], ["Ga", 0.3333, 0.1667, 0.2176], ["Ga", 0.5, 0.5, 0.2176], ["Ga", 0.6667, 0.8333, 0.2176], ["Ga", 0.5, 0.0, 0.2176], ["Ga", 0.6667, 0.3333, 0.2176], ["Ga", 0.8333, 0.6667, 0.2176], ["Ga", 0.8333, 0.1667, 0.2176], ["N", 0.1667, 0.6667, 0.231], ["N", 0.3333, 1.0, 0.231], ["N", 0.1667, 0.1667, 0.231], ["N", 0.3333, 0.5, 0.231], ["N", 0.5, 0.8333, 0.231], ["N", 0.5, 0.3333, 0.231], ["N", 0.6667, 0.6667, 0.231], ["N", 0.8333, 1.0, 0.231], ["N", 0.6667, 0.1667, 0.231], ["N", 0.8333, 0.5, 0.231], ["N", 0.0, 0.8333, 0.231], ["N", 1.0, 0.3333, 0.231], ["H", 0.3333, 1.0, 0.2524], ["H", 0.1667, 0.1667, 0.2524], ["H", 0.3333, 0.5, 0.2524], ["H", 0.5, 0.8333, 0.2524], ["H", 0.6667, 0.6667, 0.2524], ["H", 0.6667, 0.1667, 0.2524], ["H", 0.8333, 0.5, 0.2524], ["H", 0.0, 0.8333, 0.2524], ["H", 1.0, 0.3333, 0.2524], ["O", 0.9492, 0.6525, 0.7461], ["O", 0.0575, 0.8389, 0.9037], ["Sc", 0.0706, 0.4925, 0.8826], ["O", 0.6638, 0.8194, 0.9601], ["O", 0.3566, 0.9093, 0.7861], ["Sc", 0.8488, 0.2217, 0.8139], ["O", 0.5335, 0.6613, 0.852], ["Sc", 0.3453, 0.6364, 0.835], ["O", 0.8597, 0.3887, 0.7972], ["O", 0.3943, 0.4505, 0.9092], ["O", 0.8985, 0.3823, 0.73], ["O", 0.8031, 0.8637, 0.7822], ["O", 0.0615, 0.1685, 0.859], ["O", 0.0318, 0.1507, 0.6844], ["Sc", 0.2124, 0.8831, 0.8168], ["O", 0.3678, 0.9921, 0.904], ["O", 0.3501, 0.4041, 0.6839], ["O", 0.7949, 0.4605, 0.6772], ["O", 0.8411, 0.1849, 0.6267], ["O", 0.1982, 0.9683, 0.8537], ["Sc", 0.5303, 0.9687, 0.825], ["O", 0.2313, 0.67, 0.9046], ["Sm", 0.8592, 0.1495, 0.8783], ["O", 0.4794, 0.117, 0.8262], ["O", 0.6592, 0.5844, 0.9131], ["Sm", 0.3863, 0.043, 0.6531], ["Sc", 0.1538, 0.6476, 0.9427], ["O", 0.2176, 0.0505, 0.6774], ["Sc", 0.6931, 0.9544, 0.7622], ["Sc", 0.0373, 0.9825, 0.8788], ["O", 0.3392, 0.8184, 0.8448], ["Sm", 0.8871, 0.5282, 0.8327], ["O", 0.9284, 0.9041, 0.8402], ["O", 0.3713, 0.1889, 0.9581], ["O", 0.811, 0.2219, 0.6796], ["Sc", 0.7007, 0.0455, 0.6559], ["O", 0.3844, 0.3373, 0.8581], ["Sm", 0.3163, 0.5254, 0.6535], ["O", 0.6789, 0.3249, 0.9562], ["O", 0.8975, 0.3404, 0.8519], ["O", 0.1582, 0.8134, 0.9612], ["Sc", 0.5501, 0.1191, 0.9285], ["Sm", 0.4008, 0.1563, 0.8681], ["O", 0.956, 0.7667, 0.6869], ["O", 0.5058, 0.9985, 0.9605], ["Sm", 0.4862, 0.6443, 0.9352], ["Sm", 0.6066, 0.441, 0.6529], ["O", 0.1628, 0.3143, 0.7345], ["Sc", 0.5248, 0.3836, 0.9336], ["Sc", 0.0439, 0.1468, 0.7573], ["O", 0.15, 0.0059, 0.7955], ["O", 0.2376, 0.5915, 0.7983], ["Sc", 0.8586, 0.3672, 0.647], ["Sm", 0.8348, 0.0029, 0.9408], ["Sc", 0.3693, 0.7432, 0.7728], ["Sm", 0.7136, 0.8188, 0.827], ["O", 0.3236, 0.6488, 0.9611], ["Sm", 0.5065, 0.1204, 0.7731], ["Sm", 0.9266, 0.9461, 0.7011], ["Sm", 0.8661, 0.6358, 0.8972], ["Sc", 0.542, 0.8689, 0.7048], ["Sc", 0.2255, 0.3225, 0.8838], ["O", 0.0386, 0.6446, 0.8643], ["Sm", 0.3166, 0.2151, 0.7085], ["O", 0.112, 0.4729, 0.6887], ["O", 0.7232, 0.0236, 0.8417], ["Sm", 0.1998, 0.0062, 0.9357], ["O", 0.0326, 0.7058, 0.8024], ["O", 0.5199, 0.7665, 0.7429], ["O", 0.3493, 0.1865, 0.6262], ["O", 0.2224, 0.485, 0.8612], ["O", 0.8666, 0.0733, 0.7364], ["O", 0.5876, 0.0379, 0.7383], ["Sc", 0.9796, 0.2807, 0.7062], ["O", 0.5483, 0.2773, 0.9028], ["O", 0.2076, 0.8564, 0.6273], ["O", 0.1738, 0.3513, 0.6261], ["O", 0.5378, 0.0223, 0.6818], ["O", 0.9936, 0.1794, 0.7972], ["O", 0.478, 0.2288, 0.7384], ["O", 0.4025, 0.6951, 0.685], ["O", 0.5013, 0.2531, 0.6799], ["O", 0.8796, 0.1878, 0.9645], ["O", 0.5232, 0.7993, 0.8043], ["O", 0.717, 0.9118, 0.6833], ["Sm", 0.9778, 0.828, 0.7705], ["O", 0.9457, 0.5143, 0.9156], ["Sc", 0.8805, 0.3319, 0.937], ["Sm", 0.2957, 0.5384, 0.7181], ["O", 0.0716, 0.0017, 0.7382], ["O", 0.0182, 0.4794, 0.9648], ["O", 0.4875, 0.5286, 0.6277], ["O", 0.997, 0.9677, 0.6272], ["O", 0.8682, 0.9698, 0.8982], ["Sm", 0.9928, 0.7695, 0.6437], ["Sc", 0.2236, 0.8201, 0.8812], ["Sc", 0.5465, 0.5131, 0.8735], ["O", 0.7344, 0.1399, 0.9158], ["O", 0.5024, 0.5053, 0.9636], ["O", 0.0261, 0.3187, 0.906], ["O", 0.2072, 0.1369, 0.8999], ["O", 0.6759, 0.0859, 0.7911], ["O", 0.2139, 0.6444, 0.7422], ["Sc", 0.0649, 0.0816, 0.8225], ["O", 0.7393, 0.56, 0.8572], ["Sm", 0.0285, 0.5359, 0.77], ["O", 0.017, 0.0, 0.9601], ["Sm", 0.1501, 0.1613, 0.6474], ["Sm", 0.9752, 0.5834, 0.7057], ["Sm", 0.6477, 0.2279, 0.7081], ["O", 0.5363, 0.9962, 0.6264], ["O", 0.6801, 0.3318, 0.6261], ["O", 0.005, 0.5371, 0.627], ["O", 0.7902, 0.6367, 0.6256]]}, "structure_after_r2scan": {"lattice_angstrom": [[9.567, 5.524, 0.0], [-9.567, 5.524, 0.0], [0.0, 0.0, 47.735]], "sites_fractional": [["Ga", 0.9996, 0.5057, 0.5891], ["Ga", 0.1771, 0.8412, 0.5885], ["Ga", 0.9954, 0.99, 0.5884], ["Ga", 0.1612, 0.3355, 0.5875], ["Ga", 0.3321, 0.6659, 0.5795], ["Ga", 0.3381, 0.1743, 0.5884], ["Ga", 0.4963, 0.5055, 0.5897], ["Ga", 0.6674, 0.8338, 0.5812], ["Ga", 0.507, 0.0041, 0.5892], ["Ga", 0.6667, 0.3325, 0.5881], ["Ga", 0.8219, 0.6564, 0.5874], ["Ga", 0.8336, 0.1721, 0.5889], ["N", 0.1677, 0.6703, 0.5739], ["N", 0.3414, 0.0075, 0.5746], ["N", 0.1626, 0.1646, 0.5755], ["N", 0.3306, 0.4986, 0.573], ["N", 0.5001, 0.834, 0.5734], ["N", 0.5031, 0.3423, 0.5748], ["N", 0.6619, 0.6664, 0.573], ["N", 0.834, 0.0022, 0.5747], ["N", 0.6674, 0.1673, 0.5737], ["N", 0.8319, 0.4976, 0.5735], ["N", 0.9988, 0.8257, 0.5749], ["N", 0.9981, 0.3384, 0.5741], ["Ga", 0.1636, 0.6667, 0.5328], ["Ga", 0.3348, 0.0017, 0.534], ["Ga", 0.1665, 0.1662, 0.5343], ["Ga", 0.3333, 0.4974, 0.5324], ["Ga", 0.5006, 0.8356, 0.5318], ["Ga", 0.501, 0.3345, 0.5342], ["Ga", 0.6661, 0.6647, 0.5326], ["Ga", 0.8358, 0.0028, 0.5332], ["Ga", 0.667, 0.1675, 0.5337], ["Ga", 0.8329, 0.4989, 0.5336], ["Ga", 0.9998, 0.8319, 0.5341], ["Ga", 0.9994, 0.3344, 0.5338], ["N", 0.0, 0.5, 0.52], ["N", 0.1667, 0.8333, 0.52], ["N", 0.0, 0.0, 0.52], ["N", 0.1667, 0.3333, 0.52], ["N", 0.3333, 0.6667, 0.52], ["N", 0.3333, 0.1667, 0.52], ["N", 0.5, 0.5, 0.52], ["N", 0.6667, 0.8333, 0.52], ["N", 0.5, 0.0, 0.52], ["N", 0.6667, 0.3333, 0.52], ["N", 0.8333, 0.6667, 0.52], ["N", 0.8333, 0.1667, 0.52], ["Ga", 0.0, 0.5, 0.479], ["Ga", 0.1667, 0.8333, 0.479], ["Ga", 0.0, 0.0, 0.479], ["Ga", 0.1667, 0.3333, 0.479], ["Ga", 0.3333, 0.6667, 0.479], ["Ga", 0.3333, 0.1667, 0.479], ["Ga", 0.5, 0.5, 0.479], ["Ga", 0.6667, 0.8333, 0.479], ["Ga", 0.5, 0.0, 0.479], ["Ga", 0.6667, 0.3333, 0.479], ["Ga", 0.8333, 0.6667, 0.479], ["Ga", 0.8333, 0.1667, 0.479], ["N", 0.1667, 0.6667, 0.4655], ["N", 0.3333, 1.0, 0.4655], ["N", 0.1667, 0.1667, 0.4655], ["N", 0.3333, 0.5, 0.4655], ["N", 0.5, 0.8333, 0.4655], ["N", 0.5, 0.3333, 0.4655], ["N", 0.6667, 0.6667, 0.4655], ["N", 0.8333, 1.0, 0.4655], ["N", 0.6667, 0.1667, 0.4655], ["N", 0.8333, 0.5, 0.4655], ["N", 0.0, 0.8333, 0.4655], ["N", 1.0, 0.3333, 0.4655], ["Ga", 0.1667, 0.6667, 0.4246], ["Ga", 0.3333, 1.0, 0.4246], ["Ga", 0.1667, 0.1667, 0.4246], ["Ga", 0.3333, 0.5, 0.4246], ["Ga", 0.5, 0.8333, 0.4246], ["Ga", 0.5, 0.3333, 0.4246], ["Ga", 0.6667, 0.6667, 0.4246], ["Ga", 0.8333, 1.0, 0.4246], ["Ga", 0.6667, 0.1667, 0.4246], ["Ga", 0.8333, 0.5, 0.4246], ["Ga", 0.0, 0.8333, 0.4246], ["Ga", 1.0, 0.3333, 0.4246], ["N", 0.0, 0.5, 0.4111], ["N", 0.1667, 0.8333, 0.4111], ["N", 0.0, 0.0, 0.4111], ["N", 0.1667, 0.3333, 0.4111], ["N", 0.3333, 0.6667, 0.4111], ["N", 0.3333, 0.1667, 0.4111], ["N", 0.5, 0.5, 0.4111], ["N", 0.6667, 0.8333, 0.4111], ["N", 0.5, 0.0, 0.4111], ["N", 0.6667, 0.3333, 0.4111], ["N", 0.8333, 0.6667, 0.4111], ["N", 0.8333, 0.1667, 0.4111], ["Ga", 0.0, 0.5, 0.3701], ["Ga", 0.1667, 0.8333, 0.3701], ["Ga", 0.0, 0.0, 0.3701], ["Ga", 0.1667, 0.3333, 0.3701], ["Ga", 0.3333, 0.6667, 0.3701], ["Ga", 0.3333, 0.1667, 0.3701], ["Ga", 0.5, 0.5, 0.3701], ["Ga", 0.6667, 0.8333, 0.3701], ["Ga", 0.5, 0.0, 0.3701], ["Ga", 0.6667, 0.3333, 0.3701], ["Ga", 0.8333, 0.6667, 0.3701], ["Ga", 0.8333, 0.1667, 0.3701], ["N", 0.1667, 0.6667, 0.3567], ["N", 0.3333, 1.0, 0.3567], ["N", 0.1667, 0.1667, 0.3567], ["N", 0.3333, 0.5, 0.3567], ["N", 0.5, 0.8333, 0.3567], ["N", 0.5, 0.3333, 0.3567], ["N", 0.6667, 0.6667, 0.3567], ["N", 0.8333, 1.0, 0.3567], ["N", 0.6667, 0.1667, 0.3567], ["N", 0.8333, 0.5, 0.3567], ["N", 0.0, 0.8333, 0.3567], ["N", 1.0, 0.3333, 0.3567], ["H", 0.3333, 1.0, 0.3354], ["H", 0.1667, 0.1667, 0.3354], ["H", 0.3333, 0.5, 0.3354], ["H", 0.5, 0.8333, 0.3354], ["H", 0.6667, 0.6667, 0.3354], ["H", 0.6667, 0.1667, 0.3354], ["H", 0.8333, 0.5, 0.3354], ["H", 0.0, 0.8333, 0.3354], ["H", 1.0, 0.3333, 0.3354], ["Ga", 0.0011, 0.4972, 0.0023], ["Ga", 0.1656, 0.8294, 0.0001], ["Ga", 0.9993, 0.9985, 0.9995], ["Ga", 0.165, 0.3327, 0.0066], ["Ga", 0.3288, 0.6647, 0.9995], ["Ga", 0.3423, 0.1717, 0.9975], ["Ga", 0.4981, 0.4979, 0.0005], ["Ga", 0.6595, 0.8283, 0.9993], ["Ga", 0.4976, 0.9966, 0.9981], ["Ga", 0.6661, 0.3267, 0.9958], ["Ga", 0.833, 0.6653, 0.007], ["Ga", 0.8342, 0.1672, 0.0016], ["N", 0.1656, 0.6656, 0.0148], ["N", 0.3308, 0.0005, 0.0126], ["N", 0.17, 0.1664, 0.0125], ["N", 0.3322, 0.4997, 0.0143], ["N", 0.4959, 0.8296, 0.0134], ["N", 0.5054, 0.3343, 0.0128], ["N", 0.6654, 0.6654, 0.0139], ["N", 0.8306, 0.9952, 0.0131], ["N", 0.6653, 0.1647, 0.0131], ["N", 0.83, 0.4956, 0.013], ["N", 0.9999, 0.8331, 0.0142], ["N", 0.0001, 0.3317, 0.0162], ["Ga", 0.1675, 0.6673, 0.0547], ["Ga", 0.3337, 0.0005, 0.0534], ["Ga", 0.168, 0.1653, 0.0543], ["Ga", 0.3342, 0.5017, 0.0551], ["Ga", 0.4993, 0.8337, 0.0538], ["Ga", 0.5013, 0.3328, 0.0534], ["Ga", 0.6651, 0.6671, 0.055], ["Ga", 0.8325, 0.999, 0.0539], ["Ga", 0.6654, 0.1662, 0.0536], ["Ga", 0.8316, 0.4969, 0.0546], ["Ga", 0.0019, 0.8348, 0.055], ["Ga", 0.9991, 0.3328, 0.0561], ["N", 0.0, 0.5, 0.0678], ["N", 0.1667, 0.8333, 0.0678], ["N", 0.0, 0.0, 0.0678], ["N", 0.1667, 0.3333, 0.0678], ["N", 0.3333, 0.6667, 0.0678], ["N", 0.3333, 0.1667, 0.0678], ["N", 0.5, 0.5, 0.0678], ["N", 0.6667, 0.8333, 0.0678], ["N", 0.5, 0.0, 0.0678], ["N", 0.6667, 0.3333, 0.0678], ["N", 0.8333, 0.6667, 0.0678], ["N", 0.8333, 0.1667, 0.0678], ["Ga", 0.0, 0.5, 0.1088], ["Ga", 0.1667, 0.8333, 0.1088], ["Ga", 0.0, 0.0, 0.1088], ["Ga", 0.1667, 0.3333, 0.1088], ["Ga", 0.3333, 0.6667, 0.1088], ["Ga", 0.3333, 0.1667, 0.1088], ["Ga", 0.5, 0.5, 0.1088], ["Ga", 0.6667, 0.8333, 0.1088], ["Ga", 0.5, 0.0, 0.1088], ["Ga", 0.6667, 0.3333, 0.1088], ["Ga", 0.8333, 0.6667, 0.1088], ["Ga", 0.8333, 0.1667, 0.1088], ["N", 0.1667, 0.6667, 0.1222], ["N", 0.3333, 1.0, 0.1222], ["N", 0.1667, 0.1667, 0.1222], ["N", 0.3333, 0.5, 0.1222], ["N", 0.5, 0.8333, 0.1222], ["N", 0.5, 0.3333, 0.1222], ["N", 0.6667, 0.6667, 0.1222], ["N", 0.8333, 1.0, 0.1222], ["N", 0.6667, 0.1667, 0.1222], ["N", 0.8333, 0.5, 0.1222], ["N", 0.0, 0.8333, 0.1222], ["N", 1.0, 0.3333, 0.1222], ["Ga", 0.1667, 0.6667, 0.1632], ["Ga", 0.3333, 1.0, 0.1632], ["Ga", 0.1667, 0.1667, 0.1632], ["Ga", 0.3333, 0.5, 0.1632], ["Ga", 0.5, 0.8333, 0.1632], ["Ga", 0.5, 0.3333, 0.1632], ["Ga", 0.6667, 0.6667, 0.1632], ["Ga", 0.8333, 1.0, 0.1632], ["Ga", 0.6667, 0.1667, 0.1632], ["Ga", 0.8333, 0.5, 0.1632], ["Ga", 0.0, 0.8333, 0.1632], ["Ga", 1.0, 0.3333, 0.1632], ["N", 0.0, 0.5, 0.1766], ["N", 0.1667, 0.8333, 0.1766], ["N", 0.0, 0.0, 0.1766], ["N", 0.1667, 0.3333, 0.1766], ["N", 0.3333, 0.6667, 0.1766], ["N", 0.3333, 0.1667, 0.1766], ["N", 0.5, 0.5, 0.1766], ["N", 0.6667, 0.8333, 0.1766], ["N", 0.5, 0.0, 0.1766], ["N", 0.6667, 0.3333, 0.1766], ["N", 0.8333, 0.6667, 0.1766], ["N", 0.8333, 0.1667, 0.1766], ["Ga", 0.0, 0.5, 0.2176], ["Ga", 0.1667, 0.8333, 0.2176], ["Ga", 0.0, 0.0, 0.2176], ["Ga", 0.1667, 0.3333, 0.2176], ["Ga", 0.3333, 0.6667, 0.2176], ["Ga", 0.3333, 0.1667, 0.2176], ["Ga", 0.5, 0.5, 0.2176], ["Ga", 0.6667, 0.8333, 0.2176], ["Ga", 0.5, 0.0, 0.2176], ["Ga", 0.6667, 0.3333, 0.2176], ["Ga", 0.8333, 0.6667, 0.2176], ["Ga", 0.8333, 0.1667, 0.2176], ["N", 0.1667, 0.6667, 0.231], ["N", 0.3333, 1.0, 0.231], ["N", 0.1667, 0.1667, 0.231], ["N", 0.3333, 0.5, 0.231], ["N", 0.5, 0.8333, 0.231], ["N", 0.5, 0.3333, 0.231], ["N", 0.6667, 0.6667, 0.231], ["N", 0.8333, 1.0, 0.231], ["N", 0.6667, 0.1667, 0.231], ["N", 0.8333, 0.5, 0.231], ["N", 0.0, 0.8333, 0.231], ["N", 1.0, 0.3333, 0.231], ["H", 0.3333, 1.0, 0.2524], ["H", 0.1667, 0.1667, 0.2524], ["H", 0.3333, 0.5, 0.2524], ["H", 0.5, 0.8333, 0.2524], ["H", 0.6667, 0.6667, 0.2524], ["H", 0.6667, 0.1667, 0.2524], ["H", 0.8333, 0.5, 0.2524], ["H", 0.0, 0.8333, 0.2524], ["H", 1.0, 0.3333, 0.2524], ["O", 0.9192, 0.6324, 0.7471], ["O", 0.048, 0.8348, 0.9042], ["Sc", 0.0439, 0.4844, 0.8825], ["O", 0.6476, 0.8135, 0.961], ["O", 0.3377, 0.9018, 0.7897], ["Sc", 0.8134, 0.1999, 0.8144], ["O", 0.4952, 0.6592, 0.8584], ["Sc", 0.3173, 0.6255, 0.8359], ["O", 0.8059, 0.3562, 0.7964], ["O", 0.3655, 0.4386, 0.9103], ["O", 0.8865, 0.3706, 0.7297], ["O", 0.7682, 0.8347, 0.7841], ["O", 0.0422, 0.1588, 0.8591], ["O", 0.0337, 0.1558, 0.6856], ["Sc", 0.1789, 0.8608, 0.8182], ["O", 0.3561, 0.9878, 0.9048], ["O", 0.3449, 0.4125, 0.6841], ["O", 0.7901, 0.4608, 0.6763], ["O", 0.839, 0.1828, 0.6265], ["O", 0.183, 0.9605, 0.8546], ["Sc", 0.5041, 0.9486, 0.8256], ["O", 0.2135, 0.6616, 0.9046], ["Sm", 0.8339, 0.136, 0.8784], ["O", 0.4895, 0.1218, 0.8279], ["O", 0.6299, 0.5801, 0.9133], ["Sm", 0.3805, 0.041, 0.6534], ["Sc", 0.1315, 0.64, 0.9425], ["O", 0.1989, 0.0372, 0.6769], ["Sc", 0.6687, 0.9278, 0.7638], ["Sc", 0.0253, 0.9774, 0.8786], ["O", 0.3121, 0.8063, 0.8456], ["Sm", 0.8475, 0.5125, 0.8322], ["O", 0.9149, 0.8965, 0.8408], ["O", 0.3669, 0.1944, 0.9591], ["O", 0.8085, 0.2214, 0.6789], ["Sc", 0.6944, 0.0433, 0.6558], ["O", 0.362, 0.3343, 0.858], ["Sm", 0.3014, 0.5366, 0.6539], ["O", 0.6747, 0.3159, 0.9574], ["O", 0.8702, 0.3299, 0.8518], ["O", 0.138, 0.802, 0.9625], ["Sc", 0.5371, 0.1222, 0.93], ["Sm", 0.3921, 0.1547, 0.8677], ["O", 0.9455, 0.7615, 0.6881], ["O", 0.4867, 0.992, 0.961], ["Sm", 0.4639, 0.6515, 0.9325], ["Sm", 0.5883, 0.437, 0.6532], ["O", 0.1396, 0.3146, 0.7355], ["Sc", 0.4891, 0.3801, 0.9333], ["Sc", 0.0208, 0.1429, 0.7573], ["O", 0.1297, 0.9931, 0.7972], ["O", 0.2069, 0.5797, 0.7987], ["Sc", 0.8505, 0.3655, 0.6473], ["Sm", 0.8226, 0.9977, 0.9412], ["Sc", 0.3408, 0.7342, 0.7744], ["Sm", 0.6886, 0.7897, 0.8305], ["O", 0.302, 0.6442, 0.9618], ["Sm", 0.497, 0.1219, 0.7755], ["Sm", 0.9154, 0.9416, 0.701], ["Sm", 0.844, 0.6376, 0.8976], ["Sc", 0.535, 0.8768, 0.7061], ["Sc", 0.1981, 0.3137, 0.8839], ["O", 0.0113, 0.636, 0.8641], ["Sm", 0.2934, 0.206, 0.7101], ["O", 0.1057, 0.4745, 0.6872], ["O", 0.696, 0.0041, 0.8424], ["Sm", 0.1905, 0.0026, 0.9366], ["O", 0.003, 0.6892, 0.8028], ["O", 0.4927, 0.751, 0.7439], ["O", 0.3518, 0.1976, 0.6262], ["O", 0.1909, 0.4717, 0.8611], ["O", 0.8391, 0.0393, 0.738], ["O", 0.5689, 0.0272, 0.7389], ["Sc", 0.9805, 0.2893, 0.7046], ["O", 0.5346, 0.279, 0.9043], ["O", 0.2034, 0.8566, 0.6261], ["O", 0.1642, 0.3564, 0.625], ["O", 0.5385, 0.0275, 0.6819], ["O", 0.9656, 0.1667, 0.7973], ["O", 0.4647, 0.2293, 0.7396], ["O", 0.3863, 0.7083, 0.6868], ["O", 0.4853, 0.2483, 0.681], ["O", 0.8767, 0.1905, 0.965], ["O", 0.4877, 0.7703, 0.8063], ["O", 0.7036, 0.9075, 0.6827], ["Sm", 0.954, 0.8181, 0.7702], ["O", 0.9269, 0.5108, 0.9162], ["Sc", 0.8628, 0.3279, 0.9379], ["Sm", 0.3023, 0.5466, 0.7207], ["O", 0.0711, 0.0119, 0.7388], ["O", 0.0014, 0.4757, 0.9653], ["O", 0.4783, 0.5372, 0.6265], ["O", 0.983, 0.9596, 0.6264], ["O", 0.8483, 0.9489, 0.8978], ["Sm", 0.9841, 0.758, 0.644], ["Sc", 0.2078, 0.8148, 0.882], ["Sc", 0.5167, 0.5087, 0.8748], ["O", 0.7161, 0.1328, 0.9176], ["O", 0.4843, 0.5074, 0.9634], ["O", 0.0069, 0.3131, 0.9062], ["O", 0.1879, 0.1334, 0.9006], ["O", 0.6504, 0.0543, 0.7919], ["O", 0.1893, 0.6403, 0.7421], ["Sc", 0.0429, 0.073, 0.8223], ["O", 0.708, 0.5758, 0.8552], ["Sm", 0.9988, 0.508, 0.7706], ["O", 0.0049, 0.9927, 0.9616], ["Sm", 0.1394, 0.1611, 0.646], ["Sm", 0.9804, 0.5898, 0.7065], ["Sm", 0.6427, 0.231, 0.7096], ["O", 0.5321, 0.9841, 0.626], ["O", 0.6703, 0.3226, 0.6263], ["O", 0.0004, 0.5371, 0.6268], ["O", 0.7779, 0.6296, 0.6243]]}, "definitions": "The barrier for holes is the channel's valence edge less the insulator's, and that for electrons is the insulator's conduction edge less the channel's. By our own rule, the glass's valence edge passes over one filled level for every 20 anions, which in oxides usually puts it 0.2 to 0.7 eV under the highest, and with nitrogen can put it further. Its conduction edge passes over up to as many empty levels that are spread over fewer than ten atoms.", "run_times": ["r²SCAN and HSE06 on the channel's crystal in our DFT code (4 atoms): 11 s on 16 vCPUs (Intel Xeon).", "melt, quench and vibrations of the glass with PET-MAD, 6 runs (100 atoms): 1,790 to 2,285 s each on 4 vCPUs (AMD EPYC).", "r²SCAN relaxation of the glass in our DFT code, 6 runs (100 atoms): 127 to 867 s each on 16 vCPUs (AMD EPYC, Intel Xeon).", "levels of the glass in our DFT code, once with HSE06 and twice with dielectric-dependent PBE0, 6 runs (100 atoms): 235 to 692 s each on 16 vCPUs (AMD EPYC, Intel Xeon).", "melt and quench of the insulator on the channel with PET-MAD, 10 runs (282 atoms): 685 to 1,820 s each on 16 vCPUs (AMD EPYC, Intel Xeon).", "r²SCAN relaxation of the stack in our DFT code, 10 runs (372 atoms): 380 to 919 s each on 16 vCPUs (AMD EPYC, Intel Xeon)."]}